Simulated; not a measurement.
{"material": "MnAs on AlN(0001)", "family": "contacts to nitride semiconductors", "design": {"semiconductor": "AlN", "face": "(0001)", "contact": "MnAs"}, "method": "Our DFT code. The contact is strained by up to 7% to fit the semiconductor's face, in up to eight orientations. For each, the learned potential PET-MAD searches where the two crystals end and how their outer atoms lie. Cells are ranked by its interface energy plus its energy for straining 1 nm of the contact. The lowest four, of those within 0.4 J/m² of the lowest, are relaxed in r²SCAN with PAW at 480 eV. Each alternates semiconductor and contact, with no vacuum and two interfaces, which are searched separately. Unless the face is polar, its barrier is the mean of the two. The electrostatic potential in the semiconductor's middle places the bulk's HSE06 band edges against r²SCAN's Fermi level, and the result is the mean over the cells. A cell's k-mesh is shifted to leave out the zone's centre and its other high-symmetry points, so that r²SCAN's narrow gap holds the Fermi level back less. VASP supplied the edges' small steps from the k-mesh to the true extrema, and the valence edge's rise by spin–orbit coupling.", "check_against_measurements": {"summary": "This method failed its comparison with measurements on such contacts. Against published electron barriers of 13 contacts on GaN and AlN, it was 1.16 eV off (root mean square), though studies of n-type and p-type layers differ by more than that among themselves. Within one study, the difference between two contacts was 1.00 eV off, which is worse than the 0.42 eV of predicting none. AlGaN₂, BN, most compounds and interface energies are unchecked. That comparison came before the search was made to favour stoichiometric faces, and a rerun of most of its cases was still worse than predicting none. The calculated gaps of GaN and AlN are 3.15 and 5.61 eV, against a measured 3.43 (Liu et al., MRS Proceedings) and 6.02 (Physical Review B 82, 075208, 2010). So these values are this method's, and aren't known to be a real contact's.", "properties": {}}, "no_result": "1 of its 1 cells gave no result, as their electrons didn't reach self-consistency, their distances or energies were impossible, or their runs were lost.", "run_times": ["structure search with the learned potential PET-MAD (101 atoms): 504 s on 16 vCPUs (AMD EPYC)."]}